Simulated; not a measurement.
{"formula": "MnScInSe3", "space_group": "P2_1/m", "property": "magnetocrystalline anisotropy and orbital moments", "method": {"name": "r²SCAN with spin–orbit coupling, in the projected form, by second variation", "program": "dft", "known_error": "On insulators with first-row d³ or high-spin d⁵ ions in our tests, it missed the measured anisotropy by up to 0.35 meV per magnetic atom. On eight of those in the DFT code, second variation missed by up to 0.13 meV, which was half of that crystal's measured value, and gave the wrong sign for one with a tiny anisotropy. r²SCAN has no unique form for spins that can tilt. On 60 random magnets with small cells, in the DFT code but with older PAW data and coarser k-meshes, the spin–orbit part in its multicollinear form, which we trust less, differed from the projected form's by a median of 21%, and had the other sign for 6. In the projected form, second variation came within 10% of self-consistent runs for 56 of the 58 of those that had both."}, "notes": ["In the calculated order, spins are opposed in all of the Mn–Mn pairs at 2.94 Å and in none at 3.92 Å. The real crystal's pattern can be another.", "The anisotropy is for 0 K, and includes the dipolar energy. We haven't tested the orbital moments against measurements.", "The remaining notes are on the crystal's structure and ground state.", "Without a U, the gap in r²SCAN+rVV10 of a compound with moments on an open d shell can be several times too narrow.", "r²SCAN+rVV10 can choose the wrong magnetic order, or give one to a crystal that really has none."], "values": {"anisotropy_constant_MJ_per_m3": 0.1, "anisotropy_energy_meV_per_magnetic_atom": 0.095, "easy_axis": "[1 0 −0.15]", "hard_axis": "[203]", "direction_is_clear_of_the_known_error": false, "orbital_moments_μB": {"spins along [1 0 −0.15]": {"Mn": 0.021}, "spins along b": {"Mn": 0.02}}}, "structure": {"cell": {"a": 7.825, "b": 3.919, "c": 10.546, "beta": 109.54}, "sites": [["Mn", "2e", 0.0531, 0.25, 0.1101], ["Sc", "2e", 0.6887, 0.25, 0.6356], ["In", "2e", 0.2831, 0.25, 0.7858], ["Se", "2e", 0.0671, 0.25, 0.3483], ["Se", "2e", 0.5586, 0.25, 0.3695], ["Se", "2e", 0.7597, 0.25, 0.9193]], "relaxed_in": "r²SCAN+rVV10", "starting_structure": "a calculated one from the Open Quantum Materials Database"}, "ground_state": {"method": "r²SCAN+rVV10", "program": "dft", "energy_above_hull_meV_per_atom": 71, "magnetic_order": "antiferromagnetic"}, "notes_on_the_results": {"notes": ["Spin–orbit coupling is added to the collinear state by second variation. In r²SCAN the spin moments within atomic spheres are Mn ±4.06 μB. Without spin–orbit coupling, and on a rough k-mesh, the gap is about 1.0 eV.", "The easiest direction comes out as [1 0 −0.15]. Spins along b cost 0.095 meV per magnetic atom more, and along [203], the hardest, 0.388. The barrier between the first two is K = 0.100 MJ/m³. In our tests on insulators semilocal functionals have missed by as much as this K, so which direction is easiest is in some doubt.", "In meV per magnetic atom, the energy along b less that along [1 0 −0.15] is made of +0.089 from spin–orbit coupling in second variation and +0.007 from the dipolar fields between the atoms (without a sample's shape). Half the change in each element's spin–orbit energy is Mn +0.041, Sc −0.001, In +0.002, Se +0.046. That splits what two elements cause together equally between them, and would add up to the first part if second order were exact.", "Orbital moments are means over a site's atoms, projected on orthogonalised (Löwdin) atomic orbitals, in second variation, and positive where parallel to the atom's spin.", "The dipolar part is summed over the spin density of the run without spin–orbit coupling. It leaves out each atom's field on itself, taking an atom to be all the points that lie nearest to it. With touching spheres as the atoms, it would be +0.008 meV per magnetic atom, in place of +0.007.", "In its projected form, r²SCAN sees the spin density only along the direction that is being tested, so a tilt of the spins away from that direction has no exchange field.", "The finest k-mesh has 384 points, with a smearing of 0.05 eV. The directions are compared by their free energies at that smearing. The PAW data and the cutoff, of 528 eV, are the defaults of the DFT code."]}, "run_times": {"this_property": ["r²SCAN single point (12 atoms, 48 k-points, spin-polarised): 31 s on 4 vCPUs (Intel Xeon).", "NumPy and SciPy, dipolar sum over the spin density: 10 s on 4 vCPUs (Intel Xeon).", "r²SCAN single point with force-theorem magnetic anisotropy, continued from the converged state, 2 runs (12 atoms, 48 k-points, spin-polarised): 84 s and 5.0 min (384-point k-mesh for the non-self-consistent bands) on 4 vCPUs (Intel Xeon).", "Together these used 28 vCPU-minutes."]}}